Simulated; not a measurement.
{"series": "Loss of NH2 from M(NH2)3 as a radical, in the gas", "what_changes": "the central atom, M", "about": "These values are gathered from the members' own records, and the series may have further members that aren't given here. A pair of members is compared in the methods that have both. The methods disagree on it if two put it in opposite orders, each by more than any stated margin, and it's otherwise too close to tell if one is within that margin. Signs are counted likewise. A percentage is null where the mean size is within the margin. Agreement between methods doesn't show that they're right.", "quantities": [{"quantity": "the reaction's enthalpy at 298 K, in kJ/mol", "methods_and_checks": [{"for": ["Sc(NH2)3", "Y(NH2)3", "La(NH2)3", "Lu(NH2)3"], "about": "Single points, in Gaussian bases, on PBE0-D3(BJ) structures, with shared vibrational and spin–orbit terms. CCSD(T) is in a triple-zeta basis, with MP2's correction to quadruple zeta. A member may never have been made. The check that follows covers only the members that are marked as within it. On 30 measured transition metals' bond enthalpies (nearly all to F, Cl or methyl, and none of them to Zr or Hf), ωB97M-V is off by a mean of 18 kJ/mol (4.8%), and passes the marks that were set beforehand."}, {"for": ["B(NH2)3", "Al(NH2)3", "Ga(NH2)3", "In(NH2)3", "P(NH2)3", "As(NH2)3", "Sb(NH2)3", "Bi(NH2)3"], "about": "Single points, in Gaussian bases, on PBE0-D3(BJ) structures, with shared vibrational and spin–orbit terms. CCSD(T) is in a triple-zeta basis, with MP2's correction to quadruple zeta. A member may never have been made. The check that follows covers only the members that are marked as within it. On 36 measured main-group bond enthalpies (nearly all to H, halogens or alkyls, and none of them to Ga or In), ωB97M-V is off by a mean of 10 kJ/mol (3.1%), and passes the marks that were set beforehand."}], "members": [{"member": "Sc(NH2)3", "ωB97M-V": 429.4, "PBE0-D3(BJ)": 412.5, "r²SCAN-D4": 411.6, "ωB97M(2)": 423.0, "CCSD(T)": 432.7}, {"member": "Y(NH2)3", "ωB97M-V": 414.5, "PBE0-D3(BJ)": 391.8, "r²SCAN-D4": 388.9, "ωB97M(2)": 402.1, "CCSD(T)": 405.6}, {"member": "La(NH2)3", "ωB97M-V": 399.5, "PBE0-D3(BJ)": 378.7, "r²SCAN-D4": 374.4, "ωB97M(2)": 386.0, "CCSD(T)": 385.1}, {"member": "Lu(NH2)3", "ωB97M-V": 408.9, "PBE0-D3(BJ)": 386.3, "r²SCAN-D4": 386.9, "ωB97M(2)": 395.1, "CCSD(T)": 400.5}, {"member": "B(NH2)3", "ωB97M-V": 527.4, "PBE0-D3(BJ)": 504.5, "r²SCAN-D4": 487.5, "ωB97M(2)": 524.6, "CCSD(T)": 516.0}, {"member": "Al(NH2)3", "note": "In PBE0-D3(BJ), Al(NH2)3 keeps 1 stray imaginary mode, of up to 87i cm⁻¹, which pushing the atoms that way didn't remove.", "ωB97M-V": 459.1, "PBE0-D3(BJ)": 428.0, "r²SCAN-D4": 422.6, "ωB97M(2)": 449.4, "CCSD(T)": 446.6}, {"member": "Ga(NH2)3", "ωB97M-V": 374.0, "PBE0-D3(BJ)": 361.3, "r²SCAN-D4": 349.3, "ωB97M(2)": 379.3, "CCSD(T)": 378.9}, {"member": "In(NH2)3", "ωB97M-V": 302.3, "PBE0-D3(BJ)": 285.6, "r²SCAN-D4": 271.4, "ωB97M(2)": 305.3, "CCSD(T)": 300.1}, {"member": "P(NH2)3", "ωB97M-V": 349.9, "PBE0-D3(BJ)": 334.7, "r²SCAN-D4": 322.4, "ωB97M(2)": 352.4, "CCSD(T)": 343.4}, {"member": "As(NH2)3", "ωB97M-V": 295.2, "PBE0-D3(BJ)": 287.5, "r²SCAN-D4": 277.8, "ωB97M(2)": 303.5, "CCSD(T)": 294.2}, {"member": "Sb(NH2)3", "ωB97M-V": 288.6, "PBE0-D3(BJ)": 280.1, "r²SCAN-D4": 272.6, "ωB97M(2)": 295.8, "CCSD(T)": 287.8}, {"member": "Bi(NH2)3", "ωB97M-V": 243.2, "PBE0-D3(BJ)": 238.9, "r²SCAN-D4": 231.9, "ωB97M(2)": 250.4, "CCSD(T)": 245.2}], "agreement": {"margin": 4.0, "all methods": {"on_each_member's_sign": {"agree": 12, "disagree": 0}, "on_each_pair's_order": {"agree": 63, "disagree": 1, "too_close_to_tell": 2}}, "PBE0-D3(BJ) against ωB97M-V": {"on_each_member's_sign": {"agree": 12, "disagree": 0}, "on_each_pair's_order": {"agree": 65, "disagree": 0, "too_close_to_tell": 1}, "mean_difference": -16.8, "mean_absolute_difference_as_percent_of_the_mean_size": 4.5, "mean_absolute_difference_in_changes_between_members_as_percent_of_their_mean_size": 9.4}, "r²SCAN-D4 against ωB97M-V": {"on_each_member's_sign": {"agree": 12, "disagree": 0}, "on_each_pair's_order": {"agree": 63, "disagree": 1, "too_close_to_tell": 2}, "mean_difference": -24.6, "mean_absolute_difference_as_percent_of_the_mean_size": 6.6, "mean_absolute_difference_in_changes_between_members_as_percent_of_their_mean_size": 10.3}, "ωB97M(2) against ωB97M-V": {"on_each_member's_sign": {"agree": 12, "disagree": 0}, "on_each_pair's_order": {"agree": 65, "disagree": 0, "too_close_to_tell": 1}, "mean_difference": -2.09, "mean_absolute_difference_as_percent_of_the_mean_size": 2.1, "mean_absolute_difference_in_changes_between_members_as_percent_of_their_mean_size": 10.6}, "CCSD(T) against ωB97M-V": {"on_each_member's_sign": {"agree": 12, "disagree": 0}, "on_each_pair's_order": {"agree": 66, "disagree": 0}, "mean_difference": -4.66, "mean_absolute_difference_as_percent_of_the_mean_size": 1.7, "mean_absolute_difference_in_changes_between_members_as_percent_of_their_mean_size": 8.1}}}, {"quantity": "the length of the bond that breaks, in Å", "methods_and_checks": ["Relaxed in PBE0-D3(BJ), in the DFT code. On 33 measured gas-phase bond lengths, PBE0-D3(BJ) is off by a mean of 0.009 Å (0.5%), and passes the marks that were set beforehand."], "members": [{"member": "Sc(NH2)3", "PBE0-D3(BJ)": 1.994}, {"member": "Y(NH2)3", "PBE0-D3(BJ)": 2.15}, {"member": "La(NH2)3", "PBE0-D3(BJ)": 2.278}, {"member": "Lu(NH2)3", "PBE0-D3(BJ)": 2.109}, {"member": "B(NH2)3", "PBE0-D3(BJ)": 1.426}, {"member": "Al(NH2)3", "PBE0-D3(BJ)": 1.771}, {"member": "Ga(NH2)3", "PBE0-D3(BJ)": 1.816}, {"member": "In(NH2)3", "PBE0-D3(BJ)": 2.026}, {"member": "P(NH2)3", "PBE0-D3(BJ)": 1.726}, {"member": "As(NH2)3", "PBE0-D3(BJ)": 1.856}, {"member": "Sb(NH2)3", "PBE0-D3(BJ)": 2.031}, {"member": "Bi(NH2)3", "PBE0-D3(BJ)": 2.132}]}]}